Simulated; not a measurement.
{"formula": "La6SCl8", "space_group": "R-3", "property": "relaxed structure and formation energy", "method": {"name": "r²SCAN+rVV10", "program": "dft", "known_error": "On layered crystals in our tests, it missed measured formation enthalpies by 0.08 eV per atom and volumes by 1.9% on average. Its competing phases and elements may have used any of our builds. Put on one zero, their energies agreed within 0.13 meV per atom in nine of ten, but about one magnetic run in fifty ended in another state."}, "notes": ["The hull is built from a list of measured and predicted phases of these elements, in the same method. Most of those were relaxed by a learned potential and then loosely by DFT, which in a few left the potential's cell as it was.", "The states at the Fermi level are averaged over about 0.1 eV.", "A label such as Cl1 counts that element's sites, in the structure's order.", "The formation energy is relative to double hcp La, orthorhombic S₈ and Cl₂ molecules.", "Our list of phases has no other structure of this formula, so none was compared."], "values": {"formation_energy_eV_per_atom": -2.342, "energy_above_hull_meV_per_atom": 50, "cohesive_energy_eV_per_atom": 4.94, "band_gap_eV": 0.0, "states_at_fermi_level_per_eV_per_atom": 0.48, "unenhanced_sommerfeld_coefficient_mJ_per_K2_per_mol_of_atoms": 1.14, "density_g_per_cm3": 4.63, "volume_Å3_per_atom": 27.49, "magnetic_order": "none", "dimensions_of_bonding": 2, "is_polar": false, "nearest_neighbours_Å": {"La–S": 2.79, "La–Cl": 2.9}, "neighbours": {"La": "1 S at 2.79 Å and 5 Cl (2 at 2.90, 2 at 2.92 and 1 at 2.97 Å) [LaSCl₅ octahedron, angles 86 to 94°]", "S": "6 La at 2.79 Å", "Cl1": "6 La at 2.92 Å", "Cl2": "3 La (2 at 2.90 and 1 at 2.97 Å)"}, "shortest_distances_of_other_pairs_Å": {"La–La": 3.92}, "lowest_mixture_of_other_formulas": [{"formula": "La3SCl3", "space_group": "I4_132", "share_of_atoms": 0.467, "formation_energy_eV_per_atom": -2.369, "structure_is_from": "Alexandria"}, {"formula": "LaCl", "space_group": "P6_3/mmc", "share_of_atoms": 0.267, "formation_energy_eV_per_atom": -1.954, "structure_is_by_analogy": true}, {"formula": "LaCl3", "space_group": "P6_3/m", "share_of_atoms": 0.267, "formation_energy_eV_per_atom": -2.871, "structure_is_from": "the Materials Project"}], "energy_above_that_mixture_meV_per_atom": 50}, "structure": {"cell": {"a": 7.185, "c": 27.67}, "sites": [["La", "18f", 0.0008, 0.3192, 0.0575], ["S", "3a", 0, 0, 0], ["Cl", "6c", 0, 0, 0.3331], ["Cl", "18f", 0.001, 0.3407, 0.8822]], "relaxed_in": "r²SCAN+rVV10", "before_relaxation": {"source": "a calculated one from the Alexandria database", "space_group": "R-3", "cell": {"a": 7.186, "c": 30.433}, "sites": [["La", "18f", 0, 0.3248, 0.0525], ["S", "3a", 0, 0, 0], ["Cl", "6c", 0, 0, 0.3333], ["Cl", "18f", 0, 0.3349, 0.892]]}}, "notes_on_the_results": {"notes": ["DFT reaches this structure both by itself and after a learned potential has taken the relaxation's first steps. No distortion of lower symmetry was looked for, except any that an order of spins or orbitals brings, so the crystal may be unstable against one.", "Through its 1 S and 5 Cl, La shares edges with 9 La, and corners with 3 La (La–S/Cl–La 176 to 180°).", "The strongest bonds, judged by their lengths, form layers, and the shortest contact between those is Cl–Cl at 3.60 Å.", "No lower state came from starting with parallel spins."]}, "run_times": {"relaxation_and_ground_state": ["The learned potential PET-MAD, first guess at the structure, which DFT may not use (15 atoms): 14 s on 4 vCPUs (Intel Xeon).", "r²SCAN+rVV10 single point, 3 runs (15 atoms): from 19 s (25 k-points, spin-polarised) to 26 s (4×4×4 k-mesh, light settings) on 4 vCPUs, summing to 65 s.", "r²SCAN+rVV10 single point, 2 runs (15 atoms, 4×4×4 k-mesh, spin-polarised, light settings): 8 to 10 s each on 16 vCPUs (AMD EPYC).", "r²SCAN+rVV10 relaxation, 4 runs (15 atoms): from 7 s (49 k-points, 6 steps) to 26 s (245 k-points, 6 steps) on 16 vCPUs (AMD EPYC), summing to 63 s.", "r²SCAN+rVV10 single point with band energies (15 atoms, 196 k-points, bands at 112 k-points): 15 s on 16 vCPUs (AMD EPYC).", "Together these used 31 vCPU-minutes."]}}